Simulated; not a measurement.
{"formula": "Mg6CdZnO8", "space_group": "P4/mmm", "property": "Seebeck coefficient against doping and temperature", "of": {"carriers": "holes"}, "method": {"name": "Boltzmann equation at a constant relaxation time, on HSE06's bands with spin–orbit coupling, as our own script fitted them to its levels and r²SCAN's", "program": "The DFT code and BoltzTraP2 26.3.1", "known_error": "In our only tests with gaps over 1 eV in r²SCAN, on three oxides and TiCoSb, whose gaps reach 2.2 eV, it fell short of all 14 measured coefficients, typically by a third. Our checks add no k-points between the lines that a note describes, so a value can occasionally be off by several times what they show, above all where many bands cross near an edge, as in a supercell."}, "notes": ["Each mass is that of one parabolic band with as many holes and the same conductivity or Seebeck coefficient.", "While one sign of carrier conducts, the coefficient depends on how the relaxation time changes with energy, and not on its length. The second set of values has scattering in proportion to the density of states, which in doped crystals missed measurements by more, nearly always falling short, and sometimes had the wrong sign.", "The highest power factor is sought among the dopings of 10¹⁷ to 10²¹ per cm³ that give the coefficient the carriers' own sign, and leave the Fermi level within 0.5 eV of the gap.", "Doping only moves the Fermi level in the static crystal's bands, which is crude at 10²¹ per cm³. Phonon drag and polarons are left out, and whether the crystal can be so doped or so heated isn't calculated.", "The remaining notes are on the crystal's structure and ground state.", "The gap of an oxide of Zn, Cd, In or tetravalent Sn in r²SCAN is often half the real one."], "caution": "Some of these results are doubtful; see the notes after them.", "values": {"net_doping_per_cm3": [1e+18, 1e+19, 1e+20, 1e+21], "seebeck_coefficient_microvolt_per_K": {"300 K": [511, 313, 118, 13], "600 K": [571, 372, 175, 27], "900 K": [605, 407, 209, 40]}, "seebeck_coefficient_with_scattering_by_density_of_states_microvolt_per_K": {"300 K": [510, 311, 116, 9], "600 K": [567, 368, 171, 18], "900 K": [599, 401, 202, 27]}, "seebeck_coefficient_by_axis_microvolt_per_K": {"a": {"300 K": [511, 313, 118, 13], "600 K": [571, 372, 175, 27], "900 K": [605, 407, 209, 40]}, "c": {"300 K": [null, null, null, null], "600 K": [null, null, null, null], "900 K": [null, null, null, null]}}, "conductivity_over_relaxation_time_1e18_per_ohm_m_s": {"300 K": [0.045, 0.45, 4.5, 37], "600 K": [0.044, 0.44, 4.4, 37], "900 K": [0.043, 0.43, 4.3, 36]}, "conductivity_over_relaxation_time_by_axis_1e18_per_ohm_m_s": {"a": {"300 K": [0.068, 0.68, 6.7, 56], "600 K": [0.067, 0.66, 6.6, 55], "900 K": [0.065, 0.65, 6.4, 54]}, "c": {"300 K": [null, null, null, null], "600 K": [null, null, null, null], "900 K": [null, null, null, null]}}, "fermi_level_below_the_valence_band_top_eV": {"300 K": [-0.1, -0.04, 0.05, 0.46], "600 K": [-0.24, -0.12, 0.02, 0.45], "900 K": [-0.39, -0.21, -0.01, 0.45]}, "conductivity_mass_in_electron_masses": {"300 K": [0.62, 0.62, 0.63, 0.76], "600 K": [0.64, 0.64, 0.64, 0.77], "900 K": [0.65, 0.65, 0.66, 0.78]}, "seebeck_mass_in_electron_masses": {"300 K": [1.1, 1.1, 0.96, 0.44], "600 K": [0.91, 0.9, 0.83, 0.45], "900 K": [0.79, 0.79, 0.75, 0.45]}, "highest_power_factor_over_relaxation_time_1e10_W_per_m_K2_s": {"300 K": 6.9, "600 K": 13, "900 K": 19}, "doping_at_that_power_factor_per_cm3": {"300 K": 5e+19, "600 K": 1e+20, "900 K": 2e+20}, "seebeck_coefficient_at_that_power_factor_microvolt_per_K": {"300 K": 168, "600 K": 169, "900 K": 170}, "gap_of_these_bands_eV": 2.94}, "structure": {"cell": {"a": 4.311, "c": 8.585}, "sites": [["Mg", "1a", 0, 0, 0], ["Mg", "1c", 0.5, 0.5, 0], ["Mg", "4i", 0, 0.5, 0.2446], ["Cd", "1b", 0, 0, 0.5], ["Zn", "1d", 0.5, 0.5, 0.5], ["O", "2e", 0, 0.5, 0.5], ["O", "2f", 0, 0.5, 0], ["O", "2g", 0, 0, 0.2336], ["O", "2h", 0.5, 0.5, 0.2478]], "relaxed_in": "r²SCAN", "starting_structure": "a calculated one from the Alexandria database"}, "ground_state": {"method": "r²SCAN", "program": "dft", "energy_above_hull_meV_per_atom": 77, "magnetic_order": "none"}, "notes_on_the_results": {"notes": ["The bands are r²SCAN's, corrected by a fit to HSE06's own levels at 40 k-points. Near the edges the fit misses a point that is left out of it by about 1 meV, on average.", "The bands have a gap of 2.94 eV, against a gap of 2.02 eV in r²SCAN with spin–orbit coupling.", "Within 0.3 eV of their top, the valence bands have maxima at M (one valley). Valleys with a barrier of under 15 meV between them count as one. Where two bands cross, the interpolation can make the crossing look like a valley.", "The sums count the calculated bands' states within 1.2 eV of the band edges, with BoltzTraP2's limit on the Fermi function's argument (fd._FD_XMAX) set to 60. For the second set, our script finds the mean squared velocity at each energy in bins of 0.005 meV, on up to eight randomly shifted k-meshes.", "BoltzTraP2 interpolated the bands from 224 k-points that symmetry leaves distinct, and misses further points near the edges by about 1 meV. The crystal's lattice planes lie up to 8.6 Å apart, so each k-point near a band edge was put on a line of 12 across the zone, at right angles to those planes. As a check, the sums were repeated with lines of half as many, and with a Fourier series that is smoother from one line to the next, each time with other random shifts. That changes the given tables of Seebeck coefficients and conductivities by 3% or less, with a coefficient's size taken as at least 86 μV/K and at most 500. Any that it changes by over 5%, or doesn't give, is null, as is an axis's coefficient wherever its conductivity is. So is any mass or power factor that rests on one, or itself changes by over 10%, or whose best doping isn't settled. The values along an axis are null wherever it conducts under 2% as well as the best, since the fit's errors of a few meV can exceed the bands' own dispersion along it.", "The values without an axis are for grains of all orientations side by side. It can conduct under 5% as well along c as it does at best, so the coefficient there is of little use."]}, "run_times": {"this_property": ["r²SCAN+SOC single point with band energies, 4 runs (16 atoms, 64 k-points): from 9 s (bands at 10 k-points) to 17 s (bands at 83 k-points) on 16 vCPUs, summing to 50 s.", "Gaussian-process model of a hybrid's correction to the bands, 3 runs: 1 to 2 s each on 4 vCPUs (Intel Xeon), summing to 4 s.", "HSE06+SOC single point with band energies, 3 runs (16 atoms, 32 k-points, light settings): from 56 s to 63 s (both of those: bands at 9 k-points) on 16 vCPUs (AMD EPYC), summing to 3.0 min.", "r²SCAN+SOC single point with band energies (16 atoms, 64 k-points, bands at 89 k-points): 1.9 min on 16 vCPUs (Intel Xeon).", "BoltzTraP2, band interpolation and Boltzmann transport, 3 runs (16 atoms, 2 bands): from 4 s (183 irreducible k-points) to 8 s (224 irreducible k-points) on 4 vCPUs (AMD EPYC), summing to 19 s.", "BoltzTraP2, band interpolation and search for valleys (16 atoms, 2 bands, 141 irreducible k-points): 3 s on 4 vCPUs (AMD EPYC).", "Together these used 94 vCPU-minutes."]}}